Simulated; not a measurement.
{"formula": "Ba2Pd6SbAs", "space_group": "R-3m", "property": "optical response and colour of a metal", "method": {"name": "r²SCAN", "program": "dft", "known_error": "In our tests on 21 metals, its reflectance near 633 nm missed the measured one by 4 percentage points in the median, but by 19 to 28 in copper, TiN and AuAl₂, and in an earlier test by 38 in VN."}, "notes": ["The spectrum is that of independent particles, without local fields or spin–orbit coupling. The free electrons' damping isn't calculated, but taken as 0.1 eV. The transitions between bands are smeared by 0.1 eV, and their lifetimes, which would smooth peaks and dips, are left out.", "A reflectance is a flat surface's at normal incidence, and the colour is that of its mirror reflection in daylight. They and ε are means over polarisations. The film is free-standing and has that mean ε, and the sunlight is AM1.5G. The sphere is far smaller than the wavelength, and a value for a range is a mean over photon energy.", "The lowest plasmon is taken as the first energy at which ε₁ rises through zero with an ε₂ under 2, or under 5 if that zero is sharp. The strongest peak of energy loss can lie far higher. Over 8 eV ε₁ often grazes zero, so the plasmon can be many eV wide, and another zero could have counted. Its energy hasn't been tested against measurement."], "structure": {"cell": {"a": 6.737, "c": 17.534}, "sites": [["Ba", "6c", 0, 0, 0.2818], ["Pd", "18h", 0.1398, 0.8602, 0.1163], ["Sb", "3a", 0, 0, 0], ["As", "3b", 0, 0, 0.5]], "relaxed_in": "r²SCAN", "starting_structure": "a calculated one from the Alexandria database"}, "values": {"unscreened_plasma_energy_of_free_electrons_eV": 2.75, "least_unscreened_plasma_energy_over_polarisations_eV": 2.13, "polarisation_of_plasmon_and_onset": "across c", "lowest_plasmon_eV": 10.12, "interband_onset_eV": null, "reflectance_percent": {"450 nm": 45, "550 nm": 50, "633 nm": 47, "650 nm": 47}, "permittivity_at_633_nm": {"ε1": 3.4, "ε2": 16}, "interband_ε2": {"0.5 eV": 46, "0.75 eV": 27, "1 eV": 14, "1.25 eV": 13, "1.5 eV": 14, "2 eV": 16, "3 eV": 8.6, "5 eV": 4.9}, "colour_CIELAB": {"L*": 75, "a*": -2, "b*": 3, "C*": 4}, "sunlight_absorbed_by_an_opaque_piece_percent": 52, "daylight_through_a_10_nm_film_percent": 30, "width_of_hyperbolic_range_eV": 0.0, "absorption_of_a_small_sphere_in_water_um2_per_um3": {"400 to 700 nm": 21, "700 to 1350 nm": 7.3}, "mean_interband_ε2_from_800_to_2500_nm": 20}, "ground_state": {"method": "r²SCAN", "program": "dft", "energy_above_hull_meV_per_atom": 48, "magnetic_order": "none"}, "notes_on_the_results": {"notes": ["The free electrons' plasma energy is 2.75 eV (3.0 across c and 2.1 along c). The plasmon is given for light polarised across c, where the crystal conducts best. That polarisation's ε₁ first rises through zero at 1.07 eV, but with an ε₂ of 15 that is too damped to count as a plasmon. The lowest zero that is sharp, or has little loss, is the plasmon at 10.12 eV.", "Up to 8 eV, the mean ε₂ of the transitions between bands has a local peak of 18 at 1.7 eV. For light polarised across c, the ε₂ of the transitions between bands is already over 1 at 0.3 eV, the lowest energy that is looked at, so no onset is given. A clear window, in which it stays under 1 just above the plasmon, is looked for only where the plasmon lies under 5 eV.", "At 633 nm, depending on the polarisation, it reflects 48% across c and 44% along c, a contrast of 4 points.", "The absorption of a small sphere of it in water has no strong, clear peak between 0.5 and 5 eV, but rises to 50 μm² per μm³ by 5 eV. The sphere's plasmon needs ε₁ near −3.5 and a small ε₂.", "From 3.20 eV to 3.74 eV, ε₁ is negative for one polarisation and positive for another, and that is the widest of several such stretches. But to count as hyperbolic it has to be larger in size than ε₂ in both, and no such range is 0.05 eV wide. Within that stretch it comes nearest at 3.51 eV, where ε is −0.76 + 5.3i across c and 0.99 + 6.9i along c."]}, "run_times": {"this_property": ["r²SCAN single point with independent-particle optics (10 atoms, 320 k-points, 185 bands, k·p interpolation between the k-points): 2.3 min on 4 vCPUs (AMD EPYC)."]}}